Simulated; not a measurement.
{"subject": "SnO₂ with Cl on 3.12% of the O sites (1.7×10²¹ cm⁻³)", "series": ["Dopants on 3.12% of the O sites of SnO₂ (1.7×10²¹ cm⁻³)", "Cl on O in SnO₂"], "host": {"name": "SnO₂", "space_group": "P4_2/mnm", "conventional_vectors_ang": {"a": [4.759, 0.0, 0.0], "b": [0.0, 4.759, 0.0], "c": [0.0, 0.0, 3.201]}, "about": "Its lattice was relaxed beforehand in our DFT code, with r²SCAN.", "conduction_edge_at": "Γ", "valence_edge_at": "Γ"}, "cell": {"about": "One neutral dopant in a periodic cell with the undoped lattice, so the dopants form an ordered array, all of them substitutional, with no pairs, clusters or compensating defects. It doesn't show whether so much can be dissolved, or how much of it would be active in a real sample. In particular, one neutral dopant can't form a negative DX centre by taking another's electron.", "formula": "Sn16O31Cl", "nearest_dopants_apart_ang": 9.3, "vectors_ang": [[4.759, 4.759, 6.402], [-4.759, 4.759, -6.402], [-4.759, -4.759, 6.402]]}, "structure": {"method": "r²SCAN in VASP 6.6.1 (our patched build), on a k-mesh of 3×3×3, through Γ, with our own optimiser. PBEsol first relaxed 6 starts with no symmetry in a cell of 72 atoms: the dopant on its site, with its neighbours moved out or in, with a bond broken in either of two ways, and shaken. r²SCAN then relaxed the lowest few there, each with the symmetry that it nearly had, and the best once more with no symmetry and a bond stretched. The lowest, and up to three others that might be lower at this concentration, were then relaxed in this cell. A form with less symmetry is taken only if it's lower by about 0.03 eV. In r²SCAN, a dopant whose valence differs from the replaced atom's began with a moment, and unless one is given lost it, or was lower without it. A hybrid's own relaxation, which wasn't run, might trap a carrier that this leaves free.", "site": "O site, beside 3 Sn", "point_group": "mm2", "keeps_the_site's_symmetry": true, "dopant's_move_ang": 0.06, "bonds_ang": ["Sn 2.358", "Sn 2.403", "Sn 2.403"], "the_replaced_atom's_bonds_ang": ["Sn 2.058", "Sn 2.067", "Sn 2.067"], "atoms_near_the_dopant_ang": ["Cl 0.000 0.000 0.000", "Sn -1.667 -1.667 0.000", "Sn 1.172 1.172 1.740", "Sn 1.172 1.172 -1.740", "O 1.926 1.926 0.000", "O -2.377 -0.518 1.564", "O -0.518 -2.377 -1.564", "O -0.518 -2.377 1.564", "O -2.377 -0.518 -1.564", "O -0.421 2.459 1.613", "O 2.459 -0.421 1.613", "O -0.421 2.459 -1.613", "O 2.459 -0.421 -1.613", "O 0.072 0.072 3.130", "O 0.072 0.072 -3.130", "O 1.895 -2.854 0.000", "O -2.854 1.895 0.000", "Sn 3.349 -1.403 0.000", "Sn -1.403 3.349 0.000", "Sn -1.366 -1.366 3.150", "Sn -1.366 -1.366 -3.149"], "other_forms": [{"energy_over_it_eV": 0.0, "site": "O site, beside 3 Sn", "point_group": "m", "keeps_the_site's_symmetry": false, "dopant's_move_ang": 0.2, "bonds_ang": ["Sn 2.361", "Sn 2.407", "Sn 2.407"]}], "notes": ["Another site or form lies close, and the other methods might prefer it."]}, "lattice_strain": {"method": "r²SCAN in VASP 6.6.1 (our patched build): the doped cell's stress, less the undoped cell's and corrected for the plane waves' cutoff and the forces left on its atoms, over the host's stiffness. This is the strain that would free the cell, to first order, averaged over the dopant's orientations. It includes the free carriers' own effect. The bands below are at the undoped lattice, and the gap's further change is the undoped host's under this strain, in r²SCAN.", "known_error": "Against measured lattices, for 17 dopants in Si, Ge, diamond, GaAs, GaSb and two oxides, the median error in the strain over the dopants' density was 0.25 Å³, or 9%, with every sign right, which passed our check. In those oxides, Nb's in SrTiO₃ was 1% too large, and Sn's in In₂O₃ 37% too small. It has no layered host.", "mean_linear_strain_percent": 1.062, "by_axis_percent": {"across c": 1.157, "along c": 0.87}, "linear_strain_over_the_dopants'_density_ang3": 6.16, "gap's_further_change_eV": -0.361}, "bands": {"method": "Each method is a self-consistent run in VASP 6.6.1 (our patched build) on the structure above, with a Gaussian smearing of 0.08 eV and no spin–orbit coupling. Our own script unfolds its orbitals by projecting them on the host's Bloch states. A doped cell's band edge is where most of the weight of the host's edge state has gone, so the dopant's own states may lie in the gap beyond it. Where the dopant splits degenerate states, an edge or valley is the mean of those that fold onto one k-point of the cell. Changes are from the same cell with no dopant, and an edge's own shift is against the mean potential at the cores of the host's atoms beyond the dopant's neighbours. A share on an atom is that of the weight within all the atoms' spheres. Carriers count as free where over half of their orbital (or 35%, if that gives a whole number of them) lies on the host's few states nearest the edge, or nearly all on its nearest dozen, and the edge itself holds some. Two filled orbitals that share one such state evenly count as one. The plane waves reach 430 eV, with the PAW files Cl_GW, O_GW and Sn_d. The undoped host's Fermi surface for that many carriers comes from fine k-meshes of its primitive cell, in the same method, at 0 K, and gives the rigid bands' values. The unfolded band's shift and slope at one pair of k-points then give the values with the dopant, and those with the same carriers in a uniform background in its place. Those points lie away from the array's Bragg planes, on HSE06's surface for the nearest of 0.5, 1, 2 or 3 carriers in the cell. An ordered array also slows an orbital just by mixing in the host's states that it folds nearby, as a random alloy wouldn't. So the slope is divided by that which the same mixture of up to 14 of the nearest would have in the rigid bands. The Fermi level and the edges keep the array's repulsion between those states, except among nearly level ones, whose mean is taken. The optical mass is ne²/ε₀ωp², with ωp unscreened, so a measured plasma edge lies lower by about √ε∞. It has no enhancement by phonons. None of these functionals has the carriers' dynamical screening, which narrows a real doped crystal's gap, and only the hybrid has part of their exchange. The absorption edge is the lowest vertical transition that the carriers don't block, whether or not it's allowed, with no excitons or band tails. The band that holds no carriers is taken to shift as its edge does. The array folds host states near the conduction edge onto each other, and the dopant's self-consistent potential mixes them. The scattering potential is the root-mean-square matrix element between those that first become nearly level, about 1.90 eV from the edge and 0.82 Å⁻¹ apart, times the cell's volume. Where a second band is nearly level at the same wavevector, the mean includes the element with it too, which may be zero by symmetry. In the Born approximation the rate of scattering between them goes as its square. It isn't a mobility, and says nothing of scattering between other states. It's left out where the dopant mixes them strongly with further levels.", "known_error": "The masses missed our check against measured plasma energies: for 10 pairs of host and dopant, HSE06's median error was 32%, and the meta-GGAs' 19 to 34%. In HSE06, Mo in In₂O₃ got no mass, and counts as a miss. P in Ge was within 1%, Sn in In₂O₃ about 10% too light, C in GaAs 45% too heavy, and Nb in SrTiO₃ 65% too light. Two labs' masses for Al in ZnO themselves differ by a factor of 1.8. The rise of the absorption edge, or of the Fermi level over the valence edge, missed our check: for 10 donors in oxides and GaN, HSE06's was always above the measured one, by a median of 0.24 eV, or 82%, and the meta-GGAs' by 0.23 to 0.29 eV. It had the right order in 39 of the 41 pairs of one lab's samples that differ by over 0.05 eV. The gap's narrowing by carriers missed our check: for Si in β-Ga₂O₃ and Zn in GaAs, HSE06 gave only about 12% of that inferred from measurements, and the meta-GGAs about 5%. In our tests on F in ZnO and Al in Si, a cutoff of 620 eV with finer grids moved the meta-GGAs' change of gap, Fermi level and mass by at most 1%. For Al in 54 atoms of Si, a finer k-mesh moved HSE06's by 3%, 1% and under 1%. The array's shape matters. For 147 dopants in two shapes of cell, scaled to one concentration, r²SCAN's change of gap differed by a median of 0.012 eV (28% of it), and for one in ten by over 0.04 eV, or more than its own size. Between two shapes of cell, for 120 donors and acceptors in r²SCAN, the dopant's effect on the Fermi level differed by a median of 0.006 eV (2% of its depth), and for one in ten by over 0.04 eV (9%). Its effect on the mass differed by under 4% of the mass for nine in ten.", "HSE06, a screened hybrid": {"k_mesh": "2×2×2, shifted off Γ", "spin": "It was run without spin.", "outcome": "Each dopant gives 1 free electron to the host's conduction band, or 1.7×10²¹ cm⁻³.", "undoped_gap_eV": 2.827, "gap_change_eV": -0.157, "conduction_edge": {"shift_eV": -0.182, "weight_kept_percent": 98, "on_the_dopant_percent": 1.5}, "valence_edge": {"shift_eV": -0.025, "weight_kept_percent": 94, "on_the_dopant_percent": 2.8}, "free_electrons": {"with_the_dopant": {"fermi_level_above_the_conduction_edge_eV": 1.633, "fermi_level_above_the_valence_edge_eV": 4.303, "absorption_edge's_rise_eV": 1.709, "optical_mass_in_electron_masses": 0.431, "unscreened_plasma_energy_eV": 2.35}, "undoped_in_a_uniform_background": {"gap_change_eV": -0.156, "fermi_level_above_the_conduction_edge_eV": 1.672, "absorption_edge's_rise_eV": 1.749, "optical_mass_in_electron_masses": 0.418, "unscreened_plasma_energy_eV": 2.38}, "undoped_with_rigid_bands": {"fermi_level_above_the_conduction_edge_eV": 1.62, "absorption_edge's_rise_eV": 1.853, "optical_mass_in_electron_masses": 0.43, "optical_mass_by_axis": {"across c": 0.463, "along c": 0.376}, "unscreened_plasma_energy_eV": 2.35, "states_at_the_fermi_level_per_eV_cm3": 2.1e+21}}, "band_at_the_fermi_surface": {"slope_over_the_undoped_band's": 1.0, "with_only_the_seven_nearest_put_down_to_the_array": 1.0, "with_the_array's_own_slowing": 0.99, "weight_kept_percent": 96, "on_the_dopant_percent": 1.9, "mostly_in_its_shell": "p", "on_the_replaced_atom_when_undoped_percent": 1.5}, "scattering_potential_for_electrons_eV_ang3": 31.0}, "r²SCAN, a meta-GGA": {"k_mesh": "5×5×5, through Γ", "spin": "It was run without spin.", "outcome": "Each dopant gives 1 free electron to the host's conduction band, or 1.7×10²¹ cm⁻³.", "undoped_gap_eV": 1.787, "gap_change_eV": -0.005, "conduction_edge": {"shift_eV": -0.037, "weight_kept_percent": 97, "on_the_dopant_percent": 1.5}, "valence_edge": {"shift_eV": -0.032, "weight_kept_percent": 94, "on_the_dopant_percent": 2.2}, "free_electrons": {"with_the_dopant": {"fermi_level_above_the_conduction_edge_eV": 1.547, "fermi_level_above_the_valence_edge_eV": 3.33, "absorption_edge's_rise_eV": 1.779, "optical_mass_in_electron_masses": 0.468, "unscreened_plasma_energy_eV": 2.25}, "undoped_in_a_uniform_background": {"gap_change_eV": -0.012, "fermi_level_above_the_conduction_edge_eV": 1.587, "absorption_edge's_rise_eV": 1.812, "optical_mass_in_electron_masses": 0.453, "unscreened_plasma_energy_eV": 2.29}, "undoped_with_rigid_bands": {"fermi_level_above_the_conduction_edge_eV": 1.58, "absorption_edge's_rise_eV": 1.816, "optical_mass_in_electron_masses": 0.454, "optical_mass_by_axis": {"across c": 0.488, "along c": 0.398}, "unscreened_plasma_energy_eV": 2.29, "states_at_the_fermi_level_per_eV_cm3": 2.3e+21}, "rigid_bands'_change_with_spin_orbit_coupling": {"fermi_level's_depth_eV": -0.001, "optical_mass_percent": 0}}, "band_at_the_fermi_surface": {"slope_over_the_undoped_band's": 0.97, "with_only_the_seven_nearest_put_down_to_the_array": 0.97, "with_the_array's_own_slowing": 0.97, "weight_kept_percent": 96, "on_the_dopant_percent": 1.9, "mostly_in_its_shell": "p", "on_the_replaced_atom_when_undoped_percent": 1.5}, "scattering_potential_for_electrons_eV_ang3": 28.0}, "TASK, a meta-GGA made for band gaps": {"k_mesh": "5×5×5, through Γ", "spin": "It was run without spin.", "outcome": "Each dopant gives 1 free electron to the host's conduction band, or 1.7×10²¹ cm⁻³.", "undoped_gap_eV": 2.658, "gap_change_eV": -0.047, "conduction_edge": {"shift_eV": -0.078, "weight_kept_percent": 97, "on_the_dopant_percent": 1.6}, "valence_edge": {"shift_eV": -0.031, "weight_kept_percent": 94, "on_the_dopant_percent": 2.1}, "free_electrons": {"with_the_dopant": {"fermi_level_above_the_conduction_edge_eV": 1.461, "fermi_level_above_the_valence_edge_eV": 4.072, "absorption_edge's_rise_eV": 1.655, "optical_mass_in_electron_masses": 0.474, "unscreened_plasma_energy_eV": 2.24}, "undoped_in_a_uniform_background": {"gap_change_eV": -0.03, "fermi_level_above_the_conduction_edge_eV": 1.505, "absorption_edge's_rise_eV": 1.716, "optical_mass_in_electron_masses": 0.456, "unscreened_plasma_energy_eV": 2.28}, "undoped_with_rigid_bands": {"fermi_level_above_the_conduction_edge_eV": 1.494, "absorption_edge's_rise_eV": 1.735, "optical_mass_in_electron_masses": 0.458, "optical_mass_by_axis": {"across c": 0.49, "along c": 0.406}, "unscreened_plasma_energy_eV": 2.28, "states_at_the_fermi_level_per_eV_cm3": 2.3e+21}}, "band_at_the_fermi_surface": {"slope_over_the_undoped_band's": 0.97, "with_only_the_seven_nearest_put_down_to_the_array": 0.96, "with_the_array's_own_slowing": 0.96, "weight_kept_percent": 95, "on_the_dopant_percent": 2.0, "mostly_in_its_shell": "p", "on_the_replaced_atom_when_undoped_percent": 1.5}, "scattering_potential_for_electrons_eV_ang3": 36.0}, "LAK, a meta-GGA made for gaps and bonding": {"k_mesh": "5×5×5, through Γ", "spin": "It was run without spin.", "outcome": "Each dopant gives 1 free electron to the host's conduction band, or 1.7×10²¹ cm⁻³.", "undoped_gap_eV": 2.191, "gap_change_eV": 0.009, "conduction_edge": {"shift_eV": -0.028, "weight_kept_percent": 97, "on_the_dopant_percent": 1.4}, "valence_edge": {"shift_eV": -0.036, "weight_kept_percent": 94, "on_the_dopant_percent": 1.9}, "free_electrons": {"with_the_dopant": {"fermi_level_above_the_conduction_edge_eV": 1.5, "fermi_level_above_the_valence_edge_eV": 3.699, "absorption_edge's_rise_eV": 1.745, "optical_mass_in_electron_masses": 0.469, "unscreened_plasma_energy_eV": 2.25}, "undoped_in_a_uniform_background": {"gap_change_eV": -0.004, "fermi_level_above_the_conduction_edge_eV": 1.542, "absorption_edge's_rise_eV": 1.775, "optical_mass_in_electron_masses": 0.453, "unscreened_plasma_energy_eV": 2.29}, "undoped_with_rigid_bands": {"fermi_level_above_the_conduction_edge_eV": 1.537, "absorption_edge's_rise_eV": 1.774, "optical_mass_in_electron_masses": 0.454, "optical_mass_by_axis": {"across c": 0.489, "along c": 0.397}, "unscreened_plasma_energy_eV": 2.29, "states_at_the_fermi_level_per_eV_cm3": 2.3e+21}}, "band_at_the_fermi_surface": {"slope_over_the_undoped_band's": 0.97, "with_only_the_seven_nearest_put_down_to_the_array": 0.97, "with_the_array's_own_slowing": 0.96, "weight_kept_percent": 96, "on_the_dopant_percent": 1.8, "mostly_in_its_shell": "p", "on_the_replaced_atom_when_undoped_percent": 1.4}, "scattering_potential_for_electrons_eV_ang3": 26.0}, "agreement": "The methods agree on the number of free carriers. At the undoped lattice the gap narrows in HSE06 and TASK, and changes by no more than 0.01 eV in r²SCAN and LAK. Against the rigid bands', the optical mass changes by no more than 8% in HSE06, r²SCAN, TASK and LAK."}, "run_times": ["PBEsol relaxation of a doped cell in VASP, 6 runs (72 atoms): 263 to 504 s each on 8 vCPUs (AMD EPYC, Intel Xeon).", "r²SCAN relaxation of a doped cell in VASP, 4 runs (72 atoms): 1,186 to 3,429 s each on 32 vCPUs (AMD EPYC).", "r²SCAN relaxation of a doped cell in VASP, 2 runs (48 atoms): 1,543 to 1,579 s each on 16 vCPUs (AMD EPYC).", "r²SCAN bands of the doped cell in VASP (48 atoms): 575 s on 32 vCPUs (Intel Xeon).", "r²SCAN stress of the doped cell in VASP (48 atoms): 824 s on 32 vCPUs (AMD EPYC).", "r²SCAN stress of the undoped cell in VASP (48 atoms): 475 s on 32 vCPUs (AMD EPYC).", "r²SCAN bands of the undoped cell in VASP (48 atoms): 468 s on 32 vCPUs (AMD EPYC).", "r²SCAN bands of the undoped cell with carriers in a uniform background in VASP (48 atoms): 519 s on 32 vCPUs (AMD EPYC).", "TASK bands of the doped cell in VASP (48 atoms): 730 s on 32 vCPUs (AMD EPYC).", "TASK bands of the undoped cell in VASP (48 atoms): 448 s on 32 vCPUs (AMD EPYC).", "TASK bands of the undoped cell with carriers in a uniform background in VASP (48 atoms): 723 s on 32 vCPUs (AMD EPYC).", "LAK bands of the doped cell in VASP (48 atoms): 549 s on 32 vCPUs (AMD EPYC).", "LAK bands of the undoped cell in VASP (48 atoms): 436 s on 32 vCPUs (AMD EPYC).", "LAK bands of the undoped cell with carriers in a uniform background in VASP (48 atoms): 501 s on 32 vCPUs (AMD EPYC).", "HSE06 bands of the doped cell in VASP (48 atoms): 2,603 s on 32 vCPUs (AMD EPYC).", "HSE06 bands of the undoped cell in VASP (48 atoms): 1,456 s on 32 vCPUs (Intel Xeon).", "HSE06 bands of the undoped cell with carriers in a uniform background in VASP (48 atoms): 2,995 s on 32 vCPUs (AMD EPYC)."]}